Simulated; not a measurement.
{"formula": "In2GaAs3", "space_group": "I-4m2", "property": "Seebeck coefficient against doping and temperature", "of": {"carriers": "holes"}, "method": {"name": "Boltzmann equation at a constant relaxation time, on HSE06's bands with spin–orbit coupling, as our own script fitted them to its levels and r²SCAN's", "program": "The DFT code and BoltzTraP2 26.3.1", "known_error": "In our tests on 16 doped crystals with gaps under 1 eV in r²SCAN, it missed 66 measured coefficients by 20 μV/K in the median, and nine in ten by under 70. Our checks add no k-points between the lines that a note describes, so a value can occasionally be off by several times what they show, above all where many bands cross near an edge, as in a supercell."}, "notes": ["Each mass is that of one parabolic band with as many holes and the same conductivity or Seebeck coefficient. Those are of the holes alone, and count the undoped crystal's own among them.", "The values without an axis are for grains of all orientations side by side.", "While one sign of carrier conducts, the coefficient depends on how the relaxation time changes with energy, and not on its length. The second set of values has scattering in proportion to the density of states, which in doped crystals missed measurements by more, nearly always falling short, and sometimes had the wrong sign.", "Doping only moves the Fermi level in the static crystal's bands, which is crude at 10²¹ per cm³. Phonon drag and polarons are left out, and whether the crystal can be so doped or so heated isn't calculated."], "caution": "Some of these results are doubtful; see the notes after them.", "values": {"net_doping_per_cm3": [1e+18, 1e+19, 1e+20, 1e+21], "seebeck_coefficient_microvolt_per_K": {"300 K": [397, 228, 97, 39], "600 K": [524, 344, 175, 73], "900 K": [106, 406, 235, 101]}, "seebeck_coefficient_with_scattering_by_density_of_states_microvolt_per_K": {"300 K": [249, 102, 49, 14], "600 K": [null, 218, 95, 29], "900 K": [-324, null, 133, 45]}, "seebeck_coefficient_by_axis_microvolt_per_K": {"a": {"300 K": [388, 223, 96, 39], "600 K": [520, 342, 174, 75], "900 K": [104, 405, 236, 105]}, "c": {"300 K": [423, 241, 99, 38], "600 K": [532, 351, 177, 69], "900 K": [null, 409, 235, 93]}}, "conductivity_over_relaxation_time_1e18_per_ohm_m_s": {"300 K": [0.071, 0.65, 5.8, 49], "600 K": [0.06, 0.59, 5.5, 48], "900 K": [0.12, 0.56, 5.3, 47]}, "conductivity_over_relaxation_time_by_axis_1e18_per_ohm_m_s": {"a": {"300 K": [0.078, 0.69, 6.0, 50], "600 K": [0.063, 0.61, 5.7, 49], "900 K": [0.13, 0.57, 5.5, 49]}, "c": {"300 K": [0.058, 0.57, 5.4, 47], "600 K": [0.055, 0.54, 5.2, 46], "900 K": [0.11, 0.52, 5.0, 44]}}, "undoped_seebeck_coefficient_microvolt_per_K": {"300 K": -683, "600 K": -338, "900 K": -219}, "undoped_seebeck_coefficient_with_scattering_by_density_of_states_microvolt_per_K": {"300 K": -819, "600 K": -391, "900 K": -248}, "undoped_seebeck_coefficient_by_axis_microvolt_per_K": {"a": {"300 K": -674, "600 K": -338, "900 K": -219}, "c": {"300 K": null, "600 K": -339, "900 K": -218}}, "undoped_conductivity_over_relaxation_time_1e18_per_ohm_m_s": {"300 K": null, "600 K": 0.021, "900 K": 0.19}, "undoped_conductivity_over_relaxation_time_by_axis_1e18_per_ohm_m_s": {"a": {"300 K": 5.9e-05, "600 K": 0.022, "900 K": 0.2}, "c": {"300 K": null, "600 K": 0.019, "900 K": 0.17}}, "undoped_carriers_of_each_sign_per_cm3": {"300 K": 74000000000000.0, "600 K": 3.4e+16, "900 K": 3.7e+17}, "fermi_level_below_the_valence_band_top_eV": {"300 K": [-0.04, 0.03, 0.14, 0.41], "600 K": [-0.16, -0.04, 0.11, 0.4], "900 K": [-0.31, -0.13, 0.07, 0.38]}, "conductivity_mass_in_electron_masses": {"300 K": [0.4, 0.43, 0.49, 0.58], "600 K": [0.47, 0.48, 0.51, 0.58], "900 K": [0.51, 0.51, 0.53, 0.6]}, "seebeck_mass_in_electron_masses": {"300 K": [0.47, 0.57, 0.75, 1.3], "600 K": [0.71, 0.73, 0.83, 1.3], "900 K": [0.86, 0.87, 0.93, 1.2]}, "highest_power_factor_over_relaxation_time_1e10_W_per_m_K2_s": {"300 K": 7.3, "600 K": 26, "900 K": 49}, "doping_at_that_power_factor_per_cm3": {"300 K": 1e+21, "600 K": 1e+21, "900 K": 9e+20}, "seebeck_coefficient_at_that_power_factor_microvolt_per_K": {"300 K": 39, "600 K": 74, "900 K": 105}, "with_a_coefficient_of_at_least_100_microvolt_per_K": {"highest_power_factor_over_relaxation_time_1e10_W_per_m_K2_s": {"300 K": 5.5, "600 K": 23}, "doping_at_that_power_factor_per_cm3": {"300 K": 9e+19, "600 K": 4e+20}, "seebeck_coefficient_at_that_power_factor_microvolt_per_K": {"300 K": 101, "600 K": 101}}, "gap_of_these_bands_eV": 0.49}, "structure": {"cell": {"a": 4.19, "c": 17.892}, "sites": [["In", "4e", 0, 0, 0.3373], ["Ga", "2a", 0, 0, 0], ["As", "2c", 0, 0.5, 0.25], ["As", "4f", 0, 0.5, 0.5748]], "relaxed_in": "r²SCAN+rVV10", "starting_structure": "a calculated one from the Materials Project"}, "ground_state": {"method": "r²SCAN+rVV10", "program": "dft", "energy_above_hull_meV_per_atom": 21, "magnetic_order": "none"}, "notes_on_the_results": {"notes": ["The bands are r²SCAN's, corrected by a fit to HSE06's own levels at 53 k-points. Near the edges the fit misses a point that is left out of it by about 1 meV, on average.", "The bands have a gap of 0.49 eV, against a gap of 0.17 eV in r²SCAN with spin–orbit coupling. HSE06 was made self-consistent on a thin k-mesh, which can widen a narrow gap by about 0.05 eV.", "Within 0.3 eV of their top, the valence bands have maxima at Γ (one valley) and at Γ (one valley, 0.07 eV lower).", "The sums count the calculated bands' states within 1.2 eV of the band edges, with BoltzTraP2's limit on the Fermi function's argument (fd._FD_XMAX) set to 60. For the second set, our script finds the mean squared velocity at each energy in bins of 0.005 meV, on up to eight randomly shifted k-meshes.", "BoltzTraP2 interpolated the bands from 358 k-points that symmetry leaves distinct, and misses further points near the edges by about 1 meV. The crystal's lattice planes lie up to 8.9 Å apart, so each k-point near a band edge was put on a line of 12 across the zone, at right angles to those planes. As a check, the sums were repeated with lines of half as many, and with a Fourier series that is smoother from one line to the next, each time with other random shifts. That changes the given tables of Seebeck coefficients and conductivities by 5% or less, with a coefficient's size taken as at least 86 μV/K and at most 500. Any that it changes by over 5%, or doesn't give, is null, as is an axis's coefficient wherever its conductivity is. So is any mass or power factor that rests on one, or itself changes by over 10%, or whose best doping isn't settled.", "The undoped crystal's own electrons and holes change the coefficient by 10 μV/K or more up to 10¹⁸ per cm³ at 600 K and up to 10¹⁹ at 900 K, and the second set's often at heavier doping and lower temperature too. Those values hang on the gap, and on giving electrons and holes the same relaxation time.", "The undoped values hang on the gap, and the coefficient above all on the assumption that electrons and holes have the same relaxation time. At 300 and 600 K they hold only for a perfect crystal, since a real one's defects can outnumber so few carriers.", "The highest power factor is sought among the dopings of 10¹⁷ to 10²¹ per cm³ that give the coefficient the carriers' own sign, and leave the Fermi level within 0.5 eV of the gap. At 300 K it is still rising at one of those limits. At 300 and 600 K its coefficient is under 100 μV/K in size, so the carriers' own conduction of heat would leave a poor thermoelectric.", "The remaining notes are on the crystal's structure and ground state.", "In r²SCAN+rVV10, a gap as narrow as this crystal's is often half the real one, or less."]}, "run_times": {"this_property": ["r²SCAN single point, 2 runs (6 atoms): 3 s (64 k-points) and 5 s (243 k-points) on 4 vCPUs (AMD EPYC).", "r²SCAN single point with band energies, 3 runs (6 atoms, 144 k-points): from 7 s (bands at 3 k-points) to 18 s (bands at 87 k-points) on 4 vCPUs (AMD EPYC), summing to 34 s.", "r²SCAN+SOC single point with band energies, 5 runs (6 atoms, 147 k-points): from 15 s (bands at 30 k-points) to 69 s (bands at 107 k-points) on 16 vCPUs, summing to 3.2 min.", "r²SCAN+SOC single point with band energies, 3 runs (6 atoms, 147 k-points): from 21 s (bands at 3 k-points) to 28 s (bands at 12 k-points) on 4 vCPUs (AMD EPYC), summing to 74 s.", "Gaussian-process model of a hybrid's correction to the bands, 3 runs: 1 to 2 s each on 4 vCPUs (AMD EPYC), summing to 5 s.", "HSE06+SOC single point with band energies, 2 runs (6 atoms, 25 k-points, light settings): 2.3 min (bands at 20 k-points) and 2.6 min (bands at 27 k-points) on 16 vCPUs (AMD EPYC).", "BoltzTraP2, band interpolation and Boltzmann transport, 3 runs (6 atoms, 10 bands): from 15 s to 31 s (both of those: 358 irreducible k-points) on 4 vCPUs (AMD EPYC), summing to 73 s.", "BoltzTraP2, band interpolation and search for valleys (6 atoms, 10 bands, 151 irreducible k-points): 15 s on 4 vCPUs (AMD EPYC).", "Together these used 2.4 vCPU-hours."]}}